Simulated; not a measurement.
{"formula": "LaYCu2O2Te2", "space_group": "P4mm", "property": "band gap", "method": {"name": "HSE06, without phonons or spin–orbit coupling, but for the values that name the coupling", "program": "dft", "known_error": "In our tests on 80 compounds of Cu or Ag, HSE06 missed the measured gap by 0.35 eV on average, and was usually too narrow."}, "notes": ["The change that spin–orbit coupling makes to the gap is from HSE06 made self-consistent with it."], "values": {"band_gap_eV": 2.02, "gap_type": "indirect", "valence_top_at": "Γ", "conduction_bottom_at": "M", "least_direct_gap_eV": 2.37, "least_direct_gap_at": "Γ", "band_gap_with_spin_orbit_eV": 1.78, "least_direct_gap_with_spin_orbit_eV": 2.15}, "structure": {"cell": {"a": 4.079, "c": 9.401}, "sites": [["La", "1a", 0, 0, 0], ["Y", "1b", 0.5, 0.5, 0.24], ["Cu", "2c", 0.5, 0, 0.6211], ["O", "2c", 0.5, 0, 0.1323], ["Te", "1a", 0, 0, 0.4416], ["Te", "1b", 0.5, 0.5, 0.7997]], "relaxed_in": "r²SCAN", "starting_structure": "a calculated one from the Open Quantum Materials Database"}, "ground_state": {"method": "r²SCAN", "program": "dft", "energy_above_hull_meV_per_atom": 38, "band_gap_eV": 1.5, "band_gap_with_spin_orbit_eV": 1.31, "magnetic_order": "none"}, "run_times": {"this_property": ["HSE06 single point with band energies, 2 runs (8 atoms): 38 s (32 k-points, bands at 1 k-point) and 48 s (147 k-points, bands at 5 k-points) on 16 vCPUs.", "HSE06+SOC single point with band energies (8 atoms, 32 k-points, bands at 1 k-point): 2.4 min on 16 vCPUs (AMD EPYC).", "Together these used 61 vCPU-minutes."]}}